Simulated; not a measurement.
{"material": "YAu on F-terminated diamond(111)", "family": "contacts to diamond", "design": {"semiconductor": "diamond", "face": "(111)", "contact": "YAu", "termination": "F"}, "name": "YAu on F-terminated diamond(111)", "semiconductor": "diamond", "semiconductor_face": "(111)", "contact": "YAu", "contact_structure": "relaxed from COD 1510318", "contact_space_group": "Pm-3m", "spin": "none, so any magnetic order is left out", "terminating_element": "F", "segregated_element": null, "method": "Periodic cells of alternating semiconductor and contact, each with two interfaces and its own orientation of the contact, which takes the strain. The learned potential PET-MAD chose each cell's endings and arrangement. Our DFT code then relaxed all but the semiconductor's middle in r²SCAN (PAW, 480 eV). A barrier joins r²SCAN's Fermi level to the bulk's HSE06 band edges through the electrostatic potential in that middle, with spin–orbit coupling in the valence edge. It and the interface energy are means of the cell's two interfaces. The interface energy is against the bulk semiconductor and the strained contact, whose strain energy is the learned potential's, at the chemical potentials given, which are in the middle of any range that is left free, and against the pure element for any added atoms. That with no reservoir has each cell at the potentials that favour it least, of those that the two crystals allow. A relaxation has settled once its forces are under 0.12 eV/Å and the next step promises under 0.03 eV, or once they are under 0.35 eV/Å and two steps have gained under 0.03 eV.", "check_against_measurements": {"summary": "This method failed its comparison with measurements on such contacts. Against published hole barriers of 38 contacts on bare or terminated diamond, it was 0.62 eV off (root mean square), and 0.31 eV too high on average. The difference between two contacts or terminations was 0.66 eV off, which ties with the 0.67 eV of predicting none. Compounds and interface energies are unchecked. That comparison came before terminated faces were made to keep their order, and a rerun of most of those cases was no better. The calculated gap is 5.30 eV, against a measured 5.47 (as quoted by Baumann and Nemanich, Journal of Applied Physics 83, 2072, 1998). So these values are this method's, and aren't known to be a real contact's.", "properties": {}}, "notes": ["the interface energy includes the added atoms' binding, against their own gas or crystal, so it can be negative", "every interface is clean and at 0 K; the search lets the outer 3 to 4 Å of each crystal mix, which for a reactive metal can take up most or all of the contact, as that may be only 11 Å thick", "the search is short and can miss the lowest arrangement, and the barriers have no image lowering or band bending", "the k-mesh is shifted to leave out the zone's centre, so states at a band's very edge aren't sampled; a negative barrier means that the Fermi level lies in the band, and its size is rough", "VASP supplied the band edges' small steps from the k-mesh to the true extrema, and the spin–orbit shift", "each face has one terminating atom for each of its outer atoms, and the search favoured arrangements that keep that layer on it under the contact"], "caution": "Some of these results are doubtful; see the notes after them.", "electron_barrier_eV": 0.32, "hole_barrier_eV": 4.98, "hse06_band_gap_eV": 5.3, "interface_energy_J_per_m2": -4.58, "interface_energy_with_no_reservoir_J_per_m2": -4.23, "values_are": "means over the cells", "cells_without_a_result": 0, "barrier_standard_error_eV": 0.16, "barrier_standard_error_is": "from the 0.23 eV by which such a contact's cells usually scatter", "chemical_potentials_against_the_elements_eV": {"C": 0.0, "Y": -0.94, "Au": -0.94}, "cells": [{"contact_face": "(111)", "contact_strains_percent": [-0.7, -0.7], "area_angstrom2": 22.0, "formula": "C88Au5F8Y6", "electron_barrier_eV": 0.35, "hole_barrier_eV": 4.94, "interface_energy_J_per_m2": -4.57, "k_mesh": [6, 6, 1], "largest_force_eV_per_angstrom": 0.222, "relaxation_settled": true, "thickest_mixed_layer_angstrom": 0.0, "contact_atoms": 11, "contact_atoms_over_3.6_angstrom_from_the_semiconductors": 11, "structure_from_the_learned_potential": {"lattice_angstrom": [[5.035, 0.0, 0.0], [-2.518, 4.361, 0.0], [-0.012, -0.032, 38.405]], "species": ["Y", "Au", "Y", "F", "F", "F", "F", "C", "C", "C", "C", "C", "C", "C", "C", "C", "C", "C", "C", "C", "C", "C", "C", "C", "C", "C", "C", "C", "C", "C", "C", "C", "C", "C", "C", "C", "C", "C", "C", "C", "C", "C", "C", "C", "C", "C", "C", "C", "C", "C", "C", "C", "C", "C", "C", "C", "C", "C", "C", "C", "C", "C", "C", "C", "C", "C", "C", "C", "C", "C", "C", "C", "C", "C", "C", "C", "C", "C", "C", "C", "C", "C", "C", "C", "C", "C", "C", "C", "C", "C", "C", "C", "C", "C", "C", "F", "F", "F", "F", "Y", "Au", "Y", "Au", "Y", "Au", "Y", "Au"], "cartesian_positions_angstrom": [[2.528, 2.925, -16.067], [2.525, 0.021, -15.204], [0.003, 1.467, -13.876], [2.517, 4.352, -11.918], [3.767, 2.196, -11.92], [1.278, 2.189, -11.916], [0.004, 4.364, -11.898], [-0.001, 4.365, -10.5], [3.779, 2.184, -10.493], [1.258, 2.182, -10.489], [2.518, 4.368, -10.491], [0.001, 2.912, -10.02], [2.518, 2.911, -10.023], [3.774, 0.731, -10.019], [1.26, 0.729, -10.02], [0.0, 2.908, -8.464], [2.516, 2.909, -8.465], [1.256, 0.728, -8.465], [3.776, 0.727, -8.463], [-1.259, 3.635, -7.954], [-0.002, 1.455, -7.952], [2.516, 1.455, -7.954], [1.258, 3.636, -7.95], [-1.261, 3.632, -6.413], [-0.002, 1.453, -6.412], [2.515, 1.452, -6.413], [1.257, 3.633, -6.408], [1.257, 2.178, -5.902], [3.774, 2.179, -5.903], [-0.004, 4.36, -5.902], [2.517, 4.36, -5.902], [-1.26, 2.182, -4.364], [2.518, 0.002, -4.362], [1.259, 2.183, -4.364], [-0.0, 0.002, -4.362], [1.259, 0.73, -3.852], [0.001, 2.909, -3.851], [3.777, 0.729, -3.849], [2.516, 2.909, -3.85], [1.259, 0.727, -2.313], [0.0, 2.907, -2.313], [3.777, 0.727, -2.313], [2.518, 2.907, -2.313], [2.518, 1.454, -1.799], [1.259, 3.634, -1.799], [0.0, 1.454, -1.799], [-1.259, 3.634, -1.799], [2.518, 1.454, -0.257], [1.259, 3.634, -0.257], [0.0, 1.454, -0.257], [-1.259, 3.634, -0.257], [-1.259, 2.18, 0.257], [-2.518, 4.361, 0.257], [1.259, 2.18, 0.257], [0.0, 4.361, 0.257], [-1.259, 2.18, 1.799], [-2.518, 4.361, 1.799], [1.259, 2.18, 1.799], [0.0, 4.361, 1.799], [0.0, 2.907, 2.313], [1.259, 0.727, 2.313], [2.518, 2.907, 2.313], [3.777, 0.727, 2.313], [0.004, 2.907, 3.85], [1.263, 0.726, 3.85], [2.519, 2.906, 3.85], [3.779, 0.727, 3.852], [-1.256, 3.633, 4.363], [1.262, 3.633, 4.364], [2.519, 1.454, 4.363], [0.004, 1.454, 4.366], [-1.254, 3.635, 5.905], [1.26, 3.636, 5.902], [2.518, 1.452, 5.901], [0.002, 1.452, 5.906], [2.521, 0.002, 6.414], [1.262, 2.182, 6.412], [-1.26, 2.179, 6.409], [5.037, -0.002, 6.413], [2.52, -0.002, 7.955], [1.262, 2.181, 7.956], [-1.255, 2.178, 7.952], [0.005, -0.004, 7.955], [2.522, 2.903, 8.47], [0.003, 2.906, 8.466], [1.263, 0.727, 8.463], [3.779, 0.724, 8.465], [-0.001, 2.9, 10.022], [2.519, 2.904, 10.028], [1.258, 0.724, 10.019], [3.781, 0.723, 10.018], [-1.255, 3.633, 10.492], [1.257, 3.632, 10.491], [2.521, 1.446, 10.49], [0.001, 1.448, 10.504], [0.002, 1.446, 11.902], [-1.268, 3.629, 11.916], [1.269, 3.621, 11.917], [2.528, 1.46, 11.915], [2.517, -0.005, 13.878], [-0.005, 1.45, 15.202], [2.52, 2.899, 16.068], [2.519, -0.009, 16.922], [0.004, 1.445, 18.176], [2.516, 2.903, 19.202], [2.52, -0.01, 20.228], [-0.005, 1.44, 21.48]]}, "structure_relaxed_in_r2scan": {"lattice_angstrom": [[5.035, 0.0, 0.0], [-2.518, 4.361, 0.0], [-0.015, -0.01, 38.847]], "species": ["Y", "Au", "Y", "F", "F", "F", "F", "C", "C", "C", "C", "C", "C", "C", "C", "C", "C", "C", "C", "C", "C", "C", "C", "C", "C", "C", "C", "C", "C", "C", "C", "C", "C", "C", "C", "C", "C", "C", "C", "C", "C", "C", "C", "C", "C", "C", "C", "C", "C", "C", "C", "C", "C", "C", "C", "C", "C", "C", "C", "C", "C", "C", "C", "C", "C", "C", "C", "C", "C", "C", "C", "C", "C", "C", "C", "C", "C", "C", "C", "C", "C", "C", "C", "C", "C", "C", "C", "C", "C", "C", "C", "C", "C", "C", "C", "F", "F", "F", "F", "Y", "Au", "Y", "Au", "Y", "Au", "Y", "Au"], "cartesian_positions_angstrom": [[2.521, 2.918, -16.353], [2.523, 0.009, -15.303], [0.013, 1.458, -14.308], [2.536, 4.335, -11.915], [3.778, 2.17, -11.917], [1.291, 2.166, -11.91], [0.015, 4.353, -11.892], [0.014, 4.349, -10.519], [3.793, 2.168, -10.523], [1.271, 2.167, -10.521], [2.532, 4.352, -10.523], [0.014, 2.895, -10.026], [2.53, 2.896, -10.04], [3.791, 0.716, -10.026], [1.271, 0.717, -10.029], [0.01, 2.9, -8.474], [2.53, 2.9, -8.483], [1.271, 0.72, -8.477], [3.787, 0.722, -8.474], [-1.251, 3.628, -7.963], [0.011, 1.447, -7.966], [2.527, 1.45, -7.964], [1.272, 3.627, -7.968], [-1.253, 3.63, -6.421], [0.004, 1.449, -6.424], [2.521, 1.448, -6.422], [1.262, 3.63, -6.424], [1.262, 2.177, -5.911], [3.779, 2.176, -5.909], [0.003, 4.357, -5.906], [2.521, 4.356, -5.911], [-1.254, 2.178, -4.366], [2.523, -0.002, -4.364], [1.263, 2.179, -4.37], [0.004, -0.0, -4.369], [1.263, 0.727, -3.855], [0.005, 2.905, -3.854], [3.78, 0.725, -3.852], [2.52, 2.907, -3.855], [1.259, 0.727, -2.313], [0.0, 2.907, -2.313], [3.777, 0.727, -2.313], [2.518, 2.907, -2.313], [2.518, 1.454, -1.799], [1.259, 3.634, -1.799], [0.0, 1.454, -1.799], [-1.259, 3.634, -1.799], [2.518, 1.454, -0.257], [1.259, 3.634, -0.257], [0.0, 1.454, -0.257], [-1.259, 3.634, -0.257], [-1.259, 2.18, 0.257], [-2.518, 4.361, 0.257], [1.259, 2.18, 0.257], [0.0, 4.361, 0.257], [-1.259, 2.18, 1.799], [-2.518, 4.361, 1.799], [1.259, 2.18, 1.799], [0.0, 4.361, 1.799], [0.0, 2.907, 2.313], [1.259, 0.727, 2.313], [2.518, 2.907, 2.313], [3.777, 0.727, 2.313], [-0.001, 2.907, 3.853], [1.259, 0.729, 3.853], [2.513, 2.909, 3.854], [3.774, 0.729, 3.854], [-1.261, 3.635, 4.366], [1.254, 3.637, 4.366], [2.516, 1.456, 4.368], [-0.002, 1.454, 4.368], [-1.265, 3.635, 5.91], [1.254, 3.636, 5.906], [2.513, 1.458, 5.909], [-0.006, 1.457, 5.911], [2.513, 0.004, 6.419], [1.253, 2.185, 6.422], [-1.265, 2.182, 6.427], [5.027, 0.003, 6.419], [2.506, 0.006, 7.96], [1.249, 2.186, 7.966], [-1.268, 2.187, 7.97], [-0.01, 0.006, 7.961], [2.506, 2.915, 8.476], [-0.01, 2.918, 8.476], [1.248, 0.732, 8.474], [3.763, 0.731, 8.477], [-0.015, 2.916, 10.028], [2.502, 2.914, 10.033], [1.244, 0.737, 10.025], [3.761, 0.736, 10.03], [-1.274, 3.646, 10.517], [1.241, 3.644, 10.518], [2.501, 1.46, 10.519], [-0.015, 1.463, 10.523], [-0.021, 1.474, 11.898], [-1.278, 3.642, 11.912], [1.233, 3.641, 11.913], [2.498, 1.466, 11.911], [2.509, 0.0, 14.275], [-0.0, 1.449, 15.279], [2.519, 2.901, 16.324], [2.529, -0.012, 17.244], [0.0, 1.448, 18.377], [2.515, 2.903, 19.407], [2.509, -0.001, 20.433], [-0.021, 1.46, 21.559]]}}, {"contact_face": "(111)", "contact_strains_percent": [-0.7, -0.7], "area_angstrom2": 22.0, "formula": "C72Au5F8Y6", "electron_barrier_eV": 0.29, "hole_barrier_eV": 5.01, "interface_energy_J_per_m2": -4.58, "k_mesh": [6, 6, 1], "largest_force_eV_per_angstrom": 0.267, "relaxation_settled": true, "thickest_mixed_layer_angstrom": 0.0, "contact_atoms": 11, "contact_atoms_over_3.6_angstrom_from_the_semiconductors": 11, "structure_from_the_learned_potential": {"lattice_angstrom": [[5.035, 0.0, 0.0], [-2.518, 4.361, 0.0], [-1.276, -0.738, 34.309]], "species": ["Y", "Au", "Y", "F", "F", "F", "F", "C", "C", "C", "C", "C", "C", "C", "C", "C", "C", "C", "C", "C", "C", "C", "C", "C", "C", "C", "C", "C", "C", "C", "C", "C", "C", "C", "C", "C", "C", "C", "C", "C", "C", "C", "C", "C", "C", "C", "C", "C", "C", "C", "C", "C", "C", "C", "C", "C", "C", "C", "C", "C", "C", "C", "C", "C", "C", "C", "C", "C", "C", "C", "C", "C", "C", "C", "C", "C", "C", "C", "C", "F", "F", "F", "F", "Y", "Au", "Y", "Au", "Y", "Au", "Y", "Au"], "cartesian_positions_angstrom": [[1.278, 2.188, -14.023], [3.793, 0.737, -13.158], [-1.243, 3.643, -11.832], [2.517, 2.905, -9.869], [0.025, 2.9, -9.869], [1.273, 0.747, -9.874], [3.784, 0.733, -9.859], [3.781, 0.723, -8.467], [2.527, 2.903, -8.447], [0.002, 2.904, -8.449], [1.266, 0.724, -8.447], [-1.255, 3.629, -7.978], [2.526, 1.447, -7.976], [0.001, 1.447, -7.974], [1.264, 3.632, -7.972], [2.524, 1.451, -6.421], [-0.002, 1.45, -6.42], [-1.253, 3.633, -6.417], [1.268, 3.633, -6.418], [2.528, 0.0, -5.911], [5.042, -0.0, -5.907], [3.78, 2.18, -5.908], [1.263, 2.182, -5.905], [-1.257, 2.178, -4.366], [-2.514, 4.363, -4.367], [0.002, 4.363, -4.366], [1.262, 2.176, -4.357], [1.263, 0.726, -3.853], [0.004, 2.908, -3.853], [3.782, 0.726, -3.849], [2.524, 2.906, -3.853], [1.259, 0.727, -2.313], [0.0, 2.907, -2.313], [3.777, 0.727, -2.313], [2.518, 2.907, -2.313], [2.518, 1.454, -1.799], [1.259, 3.634, -1.799], [0.0, 1.454, -1.799], [-1.259, 3.634, -1.799], [2.518, 1.454, -0.257], [1.259, 3.634, -0.257], [0.0, 1.454, -0.257], [-1.259, 3.634, -0.257], [-1.259, 2.18, 0.257], [-2.518, 4.361, 0.257], [1.259, 2.18, 0.257], [0.0, 4.361, 0.257], [-1.259, 2.18, 1.799], [-2.518, 4.361, 1.799], [1.259, 2.18, 1.799], [0.0, 4.361, 1.799], [0.0, 2.907, 2.313], [1.259, 0.727, 2.313], [2.518, 2.907, 2.313], [3.777, 0.727, 2.313], [-0.004, 2.904, 3.851], [1.252, 0.725, 3.851], [2.518, 2.91, 3.855], [3.774, 0.726, 3.851], [1.253, 3.633, 4.361], [-0.004, 1.451, 4.357], [2.514, 1.448, 4.356], [-1.255, 3.635, 4.363], [1.254, 3.631, 5.902], [-0.005, 1.45, 5.897], [2.513, 1.451, 5.898], [-1.262, 3.633, 5.904], [-1.263, 2.178, 6.407], [1.252, 2.176, 6.408], [-0.004, 4.361, 6.415], [-0.005, -0.001, 6.411], [-1.266, 2.179, 7.963], [1.256, 2.181, 7.962], [-2.524, 4.357, 7.966], [2.512, -0.003, 7.978], [3.774, 0.727, 8.44], [-0.003, 2.904, 8.44], [1.254, 0.728, 8.436], [2.515, 2.907, 8.445], [2.512, 2.908, 9.831], [3.789, 0.738, 9.867], [-0.004, 2.887, 9.866], [1.242, 0.736, 9.862], [2.512, 0.002, 11.825], [2.515, 2.912, 13.148], [0.003, 1.454, 14.018], [2.52, -0.0, 14.866], [2.522, 2.907, 16.123], [0.0, 1.456, 17.155], [2.522, -0.002, 18.175], [2.519, 2.905, 19.43]]}, "structure_relaxed_in_r2scan": {"lattice_angstrom": [[5.035, 0.0, 0.0], [-2.518, 4.361, 0.0], [-1.289, -0.714, 34.752]], "species": ["Y", "Au", "Y", "F", "F", "F", "F", "C", "C", "C", "C", "C", "C", "C", "C", "C", "C", "C", "C", "C", "C", "C", "C", "C", "C", "C", "C", "C", "C", "C", "C", "C", "C", "C", "C", "C", "C", "C", "C", "C", "C", "C", "C", "C", "C", "C", "C", "C", "C", "C", "C", "C", "C", "C", "C", "C", "C", "C", "C", "C", "C", "C", "C", "C", "C", "C", "C", "C", "C", "C", "C", "C", "C", "C", "C", "C", "C", "C", "C", "F", "F", "F", "F", "Y", "Au", "Y", "Au", "Y", "Au", "Y", "Au"], "cartesian_positions_angstrom": [[1.293, 2.171, -14.297], [3.809, 0.718, -13.252], [-1.234, 3.63, -12.253], [2.526, 2.903, -9.856], [0.028, 2.896, -9.865], [1.281, 0.726, -9.862], [3.781, 0.715, -9.836], [3.788, 0.72, -8.461], [2.531, 2.903, -8.462], [0.011, 2.901, -8.469], [1.27, 0.718, -8.47], [-1.246, 3.628, -7.974], [2.525, 1.448, -7.978], [0.012, 1.446, -7.976], [1.269, 3.627, -7.979], [2.525, 1.449, -6.424], [0.005, 1.449, -6.422], [-1.254, 3.629, -6.422], [1.27, 3.629, -6.424], [2.525, -0.005, -5.919], [5.042, -0.001, -5.908], [3.783, 2.177, -5.909], [1.263, 2.176, -5.913], [-1.256, 2.177, -4.364], [-2.513, 4.359, -4.364], [0.003, 4.357, -4.375], [1.263, 2.177, -4.369], [1.264, 0.724, -3.854], [0.003, 2.906, -3.855], [3.778, 0.722, -3.858], [2.52, 2.906, -3.856], [1.259, 0.727, -2.313], [0.0, 2.907, -2.313], [3.777, 0.727, -2.313], [2.518, 2.907, -2.313], [2.518, 1.454, -1.799], [1.259, 3.634, -1.799], [0.0, 1.454, -1.799], [-1.259, 3.634, -1.799], [2.518, 1.454, -0.257], [1.259, 3.634, -0.257], [0.0, 1.454, -0.257], [-1.259, 3.634, -0.257], [-1.259, 2.18, 0.257], [-2.518, 4.361, 0.257], [1.259, 2.18, 0.257], [0.0, 4.361, 0.257], [-1.259, 2.18, 1.799], [-2.518, 4.361, 1.799], [1.259, 2.18, 1.799], [0.0, 4.361, 1.799], [0.0, 2.907, 2.313], [1.259, 0.727, 2.313], [2.518, 2.907, 2.313], [3.777, 0.727, 2.313], [-0.002, 2.909, 3.856], [1.258, 0.73, 3.855], [2.516, 2.909, 3.855], [3.775, 0.729, 3.856], [1.256, 3.637, 4.366], [-0.003, 1.456, 4.366], [2.515, 1.456, 4.368], [-1.261, 3.638, 4.367], [1.253, 3.637, 5.911], [-0.005, 1.457, 5.912], [2.514, 1.458, 5.912], [-1.266, 3.638, 5.912], [-1.266, 2.186, 6.422], [1.253, 2.184, 6.42], [-0.008, 4.366, 6.429], [-0.008, 0.004, 6.422], [-1.272, 2.188, 7.978], [1.246, 2.187, 7.976], [-2.53, 4.368, 7.977], [2.506, 0.006, 7.984], [3.764, 0.734, 8.465], [-0.012, 2.915, 8.468], [1.248, 0.734, 8.466], [2.503, 2.916, 8.465], [2.494, 2.919, 9.839], [3.767, 0.736, 9.862], [-0.015, 2.914, 9.863], [1.242, 0.739, 9.861], [2.51, 0.011, 12.221], [2.502, 2.922, 13.232], [-0.016, 1.469, 14.275], [2.491, 0.021, 15.196], [2.505, 2.921, 16.332], [-0.007, 1.464, 17.364], [2.517, 0.007, 18.389], [2.532, 2.905, 19.513]]}}], "notes_on_the_results": {"notes": ["at electron barriers under 0.36 eV the Fermi level is inside r²SCAN's own conduction band, whose electrons may hold the barrier up", "the search could add or remove atoms at the chemical potentials given, as if from a reservoir, and the interface energy includes what that gained; had the two crystals been their only source, with pure elements left over, the same cells would give −4.23 J/m², or less if those elements reacted in turn"]}, "run_times": ["structure search with the learned potential PET-MAD, 2 runs (91 to 107 atoms): 813 to 955 s each on 16 vCPUs (AMD EPYC).", "r²SCAN relaxation in our DFT code, 2 runs (91 to 107 atoms): 201 to 212 s each on 16 vCPUs (AMD EPYC, Intel Xeon).", "r²SCAN single point in our DFT code, 2 runs (91 to 107 atoms): 135 to 153 s each on 16 vCPUs (AMD EPYC)."]}